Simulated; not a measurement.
{"formula": "Mg12In5Ga2", "space_group": "C2/m", "property": "plasma frequency and Fermi velocity", "method": {"name": "r²SCAN", "program": "The DFT code and BoltzTraP2 26.3.1", "known_error": "In our tests on 28 metals, its plasma frequencies missed the measured ones by 13% in the median and were mostly too high, most of all in the magnets Fe and FeSn, at 1.7 and 2.6 times the measured."}, "notes": ["BoltzTraP2 interpolated the bands from 8708 irreducible k-points. The sums over the Fermi surface are at 300 K, without spin–orbit coupling. The plasma frequency is Drude's, unscreened. All electrons are taken to have one mean free path λ, which isn't calculated. Correlations that make electrons heavier are left out."], "values": {"plasma_frequency_eV": 4.77, "rms_fermi_velocity_1e5_m_per_s": 7.59, "resistivity_times_mean_free_path_1e-16_ohm_m2": 17.8, "lowest_plasma_frequency_eV": 4.29, "highest_plasma_frequency_eV": 5.46, "resistivity_times_mean_free_path_along_best_axis_1e-16_ohm_m2": 14.5, "resistivity_times_mean_free_path_along_worst_axis_1e-16_ohm_m2": 21.0}, "structure": {"cell": {"a": 15.628, "b": 9.787, "c": 5.763, "beta": 104.97}, "sites": [["Mg", "4i", 0.0975, 0, 0.5144], ["Mg", "4i", 0.452, 0, 0.2239], ["Mg", "8j", 0.0975, 0.2581, 0.1455], ["Mg", "8j", 0.1927, 0.2607, 0.7105], ["In", "2a", 0, 0, 0], ["In", "4i", 0.204, 0, 0.058], ["In", "4i", 0.3015, 0, 0.6346], ["Ga", "4h", 0, 0.2503, 0.5]], "relaxed_in": "r²SCAN", "starting_structure": "a calculated one from the Alexandria database"}, "ground_state": {"method": "r²SCAN", "program": "dft", "energy_above_hull_meV_per_atom": 76, "magnetic_order": "none"}, "notes_on_the_results": {"notes": ["The plasma frequency is 5.46 eV at 2° from c, 4.47 along b and 4.29 at 2° from the normal to the bc plane, with a root mean square of 4.77. On their own k-mesh, these sums have 0.34 states per eV and atom at the Fermi level.", "The resistivity times λ is 14.5 × 10⁻¹⁶ Ω m² along c, 19.2 along b and 21.0 normal to the bc plane, with a harmonic mean of 17.8."]}, "run_times": {"this_property": ["r²SCAN single point with band energies, 17 runs (19 atoms, 112 k-points): from 12 s (bands at 56 k-points) to 3.6 min (bands at 1,451 k-points) on 16 vCPUs, summing to 24 min.", "BoltzTraP2, band interpolation and Boltzmann transport, 5 runs (19 atoms): from 6 s (9 bands, 56 irreducible k-points) to 75 s (10 bands, 3,050 irreducible k-points) on 4 vCPUs (AMD EPYC), summing to 1.9 min.", "BoltzTraP2, band interpolation and Boltzmann transport (19 atoms, 10 bands, 8,708 irreducible k-points): 4.2 min on 32 vCPUs (AMD EPYC).", "Together these used 8.8 vCPU-hours."]}}